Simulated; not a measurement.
{"material": "amorphous Al₀.₆Ta₀.₄O₁.₉ on monolayer WSe₂", "family": "amorphous insulators on monolayer channels", "design": {"channel": "WSe2", "host": "Al", "guest": "Ta", "share": 0.4, "nitrogen": 0}, "what": "band alignment of amorphous Al₀.₆Ta₀.₄O₁.₉ and monolayer WSe₂, as the mean of 16 stacks", "method": "A stack is periodic, with one perfect trigonal prismatic sheet of 12 formula units between the two faces of a film of the insulator. The film was melted and quenched alone by the learned potential PET-MAD, with every mass set to 25 u, and four hydrogens on each face, which extra anions balance (two H₂O in an oxide). Restraints kept it within 21 Å, the anions apart, and each hydrogen on an anion near its face. That potential, with D3's dispersion, laid the sheet on the film and set the stack's height. Then r²SCAN+rVV10 relaxed its atoms for up to about eight steps at Γ, and r²SCAN at one other k-point lined up the sheet and the film's middle by the potentials at their atoms. The insulator's edges are medians over 6 cells of the glass alone, which PET-MAD quenched and r²SCAN relaxed. They are from PBE0 with 1/ε∞ of exact exchange, in one snapshot of PET-MAD's zero-point and 300 K vibrations. The sheet is cut from the 2H crystal, as r²SCAN+rVV10 relaxes that. Its edges are the free sheet's in HSE06, each moved as spin–orbit coupling moves r²SCAN's. The code is our DFT code, but for the crystal, the spin–orbit shifts and the glass's ε∞, which are VASP's. The optical permittivity is from r²SCAN in VASP.", "check_against_measurements": {"summary": "This method failed its check, against 20 barriers for holes by photoemission on MoS₂ and WS₂ of one or more layers. A change of insulator was 1.31 eV off (root mean square), where 0.5 was allowed and predicting no change gives 1.28. The values were 1.0 eV off, and the worst, one each of TiO₂ and ZnO, 2.5 eV. Three changes of channel on silica were 0.95 eV off, against 0.57. Six conduction edges by internal photoemission were from 0.4 eV too low to 1.4 eV too high. These figures are from before hydrogen was tethered to the anions in the melt. The channel's gap, which the barrier for electrons subtracts, is unchecked, as are the density, the permittivity and the bonds.", "properties": {}}, "caveats": ["The barriers rest on the dipoles of the film's faces, which the potential and the assumed amount of hydrogen set, and the standard errors leave that out. The potential feels no long-range field, and nothing keeps a film unpolarised. So a stack's barriers are for the film's middle, between faces whose own can differ by 2 eV. An insulator that is grown on a sheet may meet it quite differently, and its screening of the sheet's gap isn't included.", "A stack has a gap if r²SCAN gives it over 0.3 eV at its one k-point. The others are averaged in, and the mean is unsound if they are the majority.", "By our own rule, a cell is partly crystallised if its cations' strongest Bragg peak is over half a perfect crystal's. Glassy ones have 0.15 to 0.4 of it, and some lie between.", "The hybrid's gaps of these glasses can miss those of real films by about 2 eV either way. Silica's is 9.9 eV against a measured 8.9 (Afanas'ev and Stesmans, 2000).", "The quick quench leaves defects in some films, such as molecules of water, or silicon with under four anions."], "percent_of_stacks_with_a_gap": 100.0, "channel_gap_ev": 1.763, "values": {"electron_barrier_ev": 0.874, "hole_barrier_ev": 3.851, "insulator_gap_ev": 6.488, "density_g_cm3": 4.99, "optical_permittivity": 3.123}, "standard_errors_of_sampling": {"electron_barrier_ev": 0.154, "hole_barrier_ev": 0.135, "insulator_gap_ev": 0.125, "density_g_cm3": 0.062, "optical_permittivity": 0.029}, "standard_deviation_between_stacks_ev": 0.473, "with_the_glass_edges_from": {"r2scan": {"electron_barrier_ev": 0.083, "hole_barrier_ev": 2.496}, "hse06": {"electron_barrier_ev": 0.446, "hole_barrier_ev": 3.268}, "dielectric_dependent_pbe0_at_rest": {"electron_barrier_ev": 1.067, "hole_barrier_ev": 4.106}}, "partly_crystallised_but_counted_with_the_rest": {"stacks": "0 of 16", "cells_of_the_glass": "0 of 6"}, "estimate_for_four_sheets": {"how": "No such stack was calculated. Four free sheets' edges are placed by the potentials at their outermost sheet's atoms, in the monolayer's line-up. They are from a 6×6 k-mesh, which can widen the gap by about 0.1 eV.", "electron_barrier_ev": 0.99, "hole_barrier_ev": 3.908, "channel_gap_ev": 1.59}, "definitions": "The barrier for holes is the channel's valence edge less the insulator's, and that for electrons is the insulator's conduction edge less the channel's. By our own rule, the glass's valence edge passes over one filled level for every 20 anions, which in oxides usually puts it 0.2 to 0.7 eV under the highest, and with nitrogen can put it further. Its conduction edge passes over up to as many empty levels that are spread over fewer than ten atoms.", "run_times": ["r²SCAN and HSE06 on the channel in our DFT code, 2 runs (3 to 12 atoms): 24 to 45 s each on 16 vCPUs (AMD EPYC, Intel Xeon).", "melt, quench and vibrations of the glass with PET-MAD, 6 runs (110 atoms): 2,132 to 2,252 s each on 4 vCPUs (AMD EPYC).", "r²SCAN relaxation of the glass in our DFT code, 6 runs (110 atoms): 205 to 323 s each on 16 vCPUs (AMD EPYC, Intel Xeon).", "levels of the glass in our DFT code, once with HSE06 and twice with dielectric-dependent PBE0, 6 runs (110 atoms): 183 to 778 s each on 16 vCPUs (AMD EPYC, Intel Xeon).", "melt and quench of the film with PET-MAD, 16 runs (140 atoms): 968 to 2,696 s each on 4 vCPUs (AMD EPYC, Intel Xeon).", "relaxation of the sheet on the film with PET-MAD and D3, 16 runs (176 atoms): 265 to 704 s each on 4 vCPUs (AMD EPYC, Intel Xeon).", "r²SCAN+rVV10 relaxation of the stack in our DFT code, 16 runs (176 atoms): 73 to 151 s each on 16 vCPUs (AMD EPYC, Intel Xeon)."]}